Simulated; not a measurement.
{"formula": "YMgRu", "space_group": "P2_1/c", "property": "Mössbauer parameters", "of": {"nucleus": "99Ru"}, "method": {"name": "r²SCAN", "program": "dft", "known_error": "In our tests its isomer shifts missed 11 measured ones by 0.06 mm/s on average, of a range of 1.9."}, "notes": ["The parameters are for atoms at rest. Velocities are for the γ ray of 89.4 keV. The coupling is eQVzz, for the excited level's tabulated quadrupole moment Q of +231 mb (Stone, IAEA, INDC(NDS)-0833, 2021).", "The isomer shift is against Ru metal, from the density at the nucleus by a straight line that is fitted to the measured shifts of 11 sites. Four of those are complex ions, which we calculated in salts of our own choice. We haven't compared this nucleus's calculated couplings with measured ones."], "structure": {"cell": {"a": 6.387, "b": 5.553, "c": 7.922, "beta": 112.21}, "sites": [["Y", "4e", 0.1584, 0.1022, 0.3685], ["Mg", "4e", 0.4182, 0.6015, 0.3052], ["Ru", "4e", 0.1656, 0.6145, 0.5185]], "relaxed_in": "r²SCAN", "starting_structure": "a calculated one from the Alexandria database"}, "values": {"sites": {"Ru": {"isomer_shift_mm_per_s": 0.14, "quadrupole_coupling_mm_per_s": 0.34, "Vzz_1e21_V_per_m2": 4.34, "asymmetry": 0.37, "Vzz_axis": "at 13° to its shortest bond (to Ru)"}}}, "ground_state": {"method": "r²SCAN", "program": "dft", "energy_above_hull_meV_per_atom": 36, "magnetic_order": "none"}, "notes_on_the_results": {"notes": ["By Löwdin's projections, Ru's d orbitals hold 7.75 electrons, and dxy + dx²−y² − (dxz + dyz)/2 − dz² is +0.23, with z along the axis of Vzz. These counts move charge from anions to cations, so they compare only between sites with like neighbours, and to about 0.03 electron. A positive imbalance makes Vzz more positive, but uneven p orbitals, which aren't counted, often outweigh it."]}, "run_times": {"this_property": ["r²SCAN single point with electric field gradients, 2 runs (12 atoms): 18 s (350 k-points) and 39 s (756 k-points) on 16 vCPUs (Intel Xeon).", "r²SCAN single point (12 atoms, 350 k-points): 13 s on 16 vCPUs (AMD EPYC).", "Together these used 19 vCPU-minutes."]}}